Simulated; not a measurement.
{"formula": "Na4RuH6", "space_group": "R-3c", "property": "Mössbauer parameters", "of": {"nucleus": "99Ru"}, "method": {"name": "r²SCAN", "program": "dft", "known_error": "In our tests its isomer shifts missed 11 measured ones by 0.06 mm/s on average, of a range of 1.9."}, "notes": ["The parameters are for atoms at rest. Velocities are for the γ ray of 89.4 keV. The coupling is eQVzz, for the excited level's tabulated quadrupole moment Q of +231 mb (Stone, IAEA, INDC(NDS)-0833, 2021).", "The isomer shift is against Ru metal, from the density at the nucleus by a straight line that is fitted to the measured shifts of 11 sites. Four of those are complex ions, which we calculated in salts of our own choice. We haven't compared this nucleus's calculated couplings with measured ones.", "The remaining notes are on the crystal's structure and ground state.", "The gap in r²SCAN is typically 20 to 30% too narrow, by our tests."], "structure": {"cell": {"a": 9.044, "c": 11.267}, "sites": [["Na", "6a", 0, 0, 0.25], ["Na", "18e", 0.3803, 0, 0.25], ["Ru", "6b", 0, 0, 0], ["H", "36f", 0.0307, 0.1705, 0.4115]], "relaxed_in": "r²SCAN", "starting_structure": "a calculated one from the Materials Project"}, "values": {"sites": {"Ru": {"isomer_shift_mm_per_s": -0.36, "quadrupole_coupling_mm_per_s": 0.08, "Vzz_1e21_V_per_m2": 1.04, "asymmetry": 0, "Vzz_axis": "along c"}}}, "ground_state": {"method": "r²SCAN", "program": "dft", "energy_above_hull_meV_per_atom": 0, "magnetic_order": "none"}, "notes_on_the_results": {"notes": ["By Löwdin's projections, Ru's d orbitals hold 7.76 electrons, and dxy + dx²−y² − (dxz + dyz)/2 − dz² is 0.00, with z along the axis of Vzz. These counts move charge from anions to cations, so they compare only between sites with like neighbours, and to about 0.03 electron. A positive imbalance makes Vzz more positive, but uneven p orbitals, which aren't counted, often outweigh it."]}, "run_times": {"this_property": ["r²SCAN single point with electric field gradients (22 atoms, 128 k-points): 8 s on 4 vCPUs (AMD EPYC).", "r²SCAN single point (22 atoms, 128 k-points): 11 s on 4 vCPUs (AMD EPYC).", "Together these used 76 vCPU-seconds."]}}